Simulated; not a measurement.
{"formula": "KTl2Sc3F12", "space_group": "R-3m", "property": "spin–orbit splittings at the band edges", "method": {"name": "r²SCAN with spin–orbit coupling", "program": "dft", "known_error": "In our tests on 11 semiconductors with no atom heavier than tellurium, r²SCAN's split-off energies were typically 5% under the measured ones (in Carrier and Wei, arXiv:cond-mat/0403409), while its gaps are usually too narrow, and its spin splittings have had only one test against measurement (Sakano et al., arXiv:1205.3005)."}, "notes": ["The bands, and so the gap, were made self-consistent with spin–orbit coupling, with no atom moved.", "The crystal has an inversion, which with time reversal keeps every level twofold, so no band's spins are split.", "Coordinates of k are in the reciprocal axes of the conventional cell.", "The remaining notes are on the crystal's structure and ground state.", "The gap of a halide in r²SCAN is typically 25 to 35% too narrow, by our tests."], "values": {"r²SCAN_gap_without_the_coupling_eV": 5.66, "r²SCAN_gap_with_the_coupling_eV": 5.59, "valence_top_at": "Γ", "conduction_bottom_at": "near k = (0.38, 0, 1)", "valence_spin_splitting_meV": 0, "valence_spin_splitting_coefficient_α_eV_Å": 0, "conduction_spin_splitting_meV": 0, "conduction_spin_splitting_coefficient_α_eV_Å": 0}, "structure": {"cell": {"a": 7.781, "c": 17.858}, "sites": [["K", "3a", 0, 0, 0], ["Tl", "6c", 0, 0, 0.3704], ["Sc", "9d", 0.5, 0, 0.5], ["F", "18h", 0.1214, 0.8786, 0.1487], ["F", "18h", 0.1414, 0.8586, 0.7246]], "relaxed_in": "r²SCAN", "starting_structure": "a calculated one from the Alexandria database"}, "ground_state": {"method": "r²SCAN", "program": "dft", "energy_above_hull_meV_per_atom": 16, "magnetic_order": "none"}, "notes_on_the_results": {"notes": ["Without the coupling, neither edge is a threefold level that lies clear of the other bands, so no split-off energy is given."]}, "run_times": {"this_property": ["r²SCAN+SOC single point with band energies (18 atoms, 3×3×3 k-mesh, with a search for the band edges over many further k-points): 15 s on 16 vCPUs (Intel Xeon)."]}}